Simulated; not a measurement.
{"formula": "LiGaW2O8", "space_group": "P2/c", "property": "Seebeck coefficient against doping and temperature", "of": {"carriers": "electrons"}, "method": {"name": "Boltzmann equation at a constant relaxation time, on r²SCAN's bands with spin–orbit coupling", "program": "The DFT code and BoltzTraP2 26.3.1", "known_error": "In our only tests with gaps over 1 eV in r²SCAN, on three oxides and TiCoSb, whose gaps reach 2.2 eV, it fell short of all 14 measured coefficients, typically by a third. Our checks add no k-points between the lines that a note describes, so a value can occasionally be off by several times what they show, above all where many bands cross near an edge, as in a supercell."}, "notes": ["Each mass is that of one parabolic band with as many electrons and the same conductivity or Seebeck coefficient.", "While one sign of carrier conducts, the coefficient depends on how the relaxation time changes with energy, and not on its length. The second set of values has scattering in proportion to the density of states, which in doped crystals missed measurements by more, nearly always falling short, and sometimes had the wrong sign.", "Doping only moves the Fermi level in the static crystal's bands, which is crude at 10²¹ per cm³. Phonon drag and polarons are left out, and whether the crystal can be so doped or so heated isn't calculated.", "The remaining notes are on the crystal's structure and ground state.", "A real form can lie above another if it is made at high pressure or temperature. DFT can also misrank two forms, as r²SCAN puts rutile above anatase, and hcp Co above bcc.", "In a wide-gap oxide of Ti, V, Nb, Ta, Mo or W, the gap in r²SCAN is typically 0 to 15% below the measured edge of absorption, by our tests."], "caution": "Some of these results are doubtful; see the notes after them.", "structure": {"cell": {"a": 9.3, "b": 5.665, "c": 4.884, "beta": 90.41}, "sites": [["Li", "2e", 0, 0.16, 0.25], ["Ga", "2f", 0.5, 0.1681, 0.25], ["W", "4g", 0.2498, 0.316, 0.7429], ["O", "4g", 0.1278, 0.1203, 0.6007], ["O", "4g", 0.1524, 0.4005, 0.0589], ["O", "4g", 0.3698, 0.3799, 0.426], ["O", "4g", 0.3861, 0.1186, 0.9105]], "relaxed_in": "r²SCAN", "starting_structure": "a calculated one from the Materials Project"}, "values": {"net_doping_per_cm3": [1e+18, 1e+19, 1e+20, 1e+21], "seebeck_coefficient_microvolt_per_K": {"300 K": [-711, -513, -317, -137], "600 K": [-783, -584, -386, -190], "900 K": [-815, -616, -418, -220]}, "seebeck_coefficient_with_scattering_by_density_of_states_microvolt_per_K": {"300 K": [-648, -450, -253, -73], "600 K": [-738, -539, -342, -152], "900 K": [-790, -592, -394, -200]}, "seebeck_coefficient_by_axis_microvolt_per_K": {"best conducting": {"300 K": [-727, -529, -333, -153], "600 K": [-794, -596, -398, -200], "900 K": [-821, -623, -424, -225]}, "second": {"300 K": [-690, -492, -296, -112], "600 K": [-762, -564, -366, -170], "900 K": [-802, -604, -405, -208]}, "third": {"300 K": [-758, -560, -364, -176], "600 K": [-816, -618, -419, -220], "900 K": [-831, -632, -434, -232]}}, "conductivity_over_relaxation_time_1e18_per_ohm_m_s": {"300 K": [0.0053, 0.053, 0.52, 4.3], "600 K": [0.0033, 0.033, 0.32, 2.9], "900 K": [0.0024, 0.024, 0.24, 2.2]}, "conductivity_over_relaxation_time_by_axis_1e18_per_ohm_m_s": {"best conducting": {"300 K": [0.0082, 0.082, 0.81, 7.3], "600 K": [0.0058, 0.058, 0.57, 5.3], "900 K": [0.0043, 0.043, 0.43, 4.0]}, "second": {"300 K": [0.0072, 0.072, 0.7, 5.3], "600 K": [0.0038, 0.038, 0.37, 3.1], "900 K": [0.0025, 0.025, 0.25, 2.2]}, "third": {"300 K": [0.00036, 0.0036, 0.036, 0.37], "600 K": [0.00031, 0.0031, 0.031, 0.3], "900 K": [0.00025, 0.0025, 0.025, 0.24]}}, "fermi_level_above_the_conduction_band_bottom_eV": {"300 K": [-0.16, -0.1, -0.04, 0.04], "600 K": [-0.37, -0.26, -0.14, -0.01], "900 K": [-0.61, -0.43, -0.25, -0.06]}, "conductivity_mass_in_electron_masses": {"300 K": [5.3, 5.3, 5.5, 6.5], "600 K": [8.6, 8.6, 8.7, 9.7], "900 K": [12, 12, 12, 13]}, "seebeck_mass_in_electron_masses": {"300 K": [5.4, 5.4, 5.4, 5.4], "600 K": [4.7, 4.7, 4.7, 4.4], "900 K": [4.0, 4.0, 4.0, 3.8]}, "highest_power_factor_over_relaxation_time_1e10_W_per_m_K2_s": {"300 K": 8.5, "600 K": 10, "900 K": 10}, "doping_at_that_power_factor_per_cm3": {"300 K": 7e+20, "600 K": 1e+21, "900 K": 1e+21}, "seebeck_coefficient_at_that_power_factor_microvolt_per_K": {"300 K": -168, "600 K": -190, "900 K": -220}, "gap_of_these_bands_eV": 3.61}, "ground_state": {"method": "r²SCAN", "program": "dft", "energy_above_hull_meV_per_atom": 7, "magnetic_order": "none"}, "notes_on_the_results": {"notes": ["The electrons are so heavy that they may hop rather than move in bands, which the calculation assumes.", "The bands have a gap of 3.61 eV, against a gap of 3.63 eV without spin–orbit coupling.", "Within 0.3 eV of their bottom, the conduction bands have minima at the zone-boundary point k = (0, 0.5, 0) (one valley), at a point near k = (0.48, 0, −0.29) (2 valleys, 0.05 eV higher) and at a point near k = (0.44, 0.33, 0.25) (4 valleys, 0.17 eV higher). Here k is in the reciprocal axes of the conventional cell. Valleys with a barrier of under 15 meV between them count as one. Where two bands cross, the interpolation can make the crossing look like a valley.", "The sums count the calculated bands' states within 1.2 eV of the band edges, with BoltzTraP2's limit on the Fermi function's argument (fd._FD_XMAX) set to 60. For the second set, our script finds the mean squared velocity at each energy in bins of 0.005 meV, on up to eight randomly shifted k-meshes.", "BoltzTraP2 interpolated the bands from 576 k-points that symmetry leaves distinct, and misses further points near the edges by about 1 meV. The crystal's lattice planes lie up to 9.3 Å apart, so each k-point near a band edge was put on a line of 12 across the zone, at right angles to those planes. As a check, the sums were repeated with lines of half as many, and with a Fourier series that is smoother from one line to the next, each time with other random shifts. That changes the given tables of Seebeck coefficients and conductivities by 4% or less, with a coefficient's size taken as at least 86 μV/K and at most 500.", "The values without an axis are for grains of all orientations side by side. In so low a symmetry the axes are the conductivity's principal ones, which are found anew at each doping and temperature. It can conduct under 5% as well along the third as it does at best, so the coefficient there is of little use.", "The highest power factor is sought among the dopings of 10¹⁷ to 10²¹ per cm³ that give the coefficient the carriers' own sign, and leave the Fermi level within 0.5 eV of the gap. At 600 and 900 K it is still rising at one of those limits.", "The remaining notes are on the crystal's structure and ground state.", "The crystal lies 7 meV per atom above another structure of this formula, one built by analogy with a form of LiInW₂O₈, in space group C2/c."]}, "run_times": {"this_property": ["r²SCAN+SOC single point with band energies, 2 runs (24 atoms, 36 k-points): 19 s (bands at 48 k-points) and 60 s (bands at 126 k-points) on 16 vCPUs (AMD EPYC).", "r²SCAN+SOC single point with band energies, 3 runs (24 atoms, 36 k-points): from 46 s (bands at 150 k-points) to 1.9 min (bands at 149 k-points) on 16 vCPUs (Intel Xeon), summing to 4.0 min.", "BoltzTraP2, band interpolation and Boltzmann transport, 3 runs (24 atoms, 23 bands): from 21 s to 29 s (both of those: 576 irreducible k-points) on 4 vCPUs (AMD EPYC), summing to 74 s.", "BoltzTraP2, band interpolation and search for valleys (24 atoms, 23 bands, 134 irreducible k-points): 2 s on 4 vCPUs (Intel Xeon).", "Together these used 90 vCPU-minutes."]}}